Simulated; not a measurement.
{"formula": "Ca4GeP4", "space_group": "P4_2/nmc", "property": "relaxed structure and formation energy", "method": {"name": "r²SCAN", "program": "dft", "known_error": "On compounds other than oxides and halides in our tests, it missed measured formation enthalpies by 0.06 eV per atom and volumes by 1.6% on average. Its competing phases and elements may have used one too. Put on one zero, their energies agreed within 0.13 meV per atom in nine of ten, but about one magnetic run in fifty ended in another state."}, "notes": ["A learned potential took the relaxation's first steps, and DFT finished it. No distortion of lower symmetry was looked for, except any that an order of spins or orbitals brings, so the crystal may be unstable against one.", "The hull is built from a list of measured and predicted phases of these elements, in the same method. Most of those were relaxed by a learned potential and then loosely by DFT, which in a few left the potential's cell as it was.", "The formation energy is relative to fcc Ca, diamond Ge and black P (measured enthalpies usually start from red P or else from white P, which lies higher)."], "caution": "Some of these results are doubtful; see the notes after them.", "structure": {"origin_choice": 2, "cell": {"a": 8.295, "c": 6.191}, "sites": [["Ca", "8g", 0.25, 0.0184, 0.5696], ["Ge", "2a", 0.75, 0.25, 0.75], ["P", "8g", 0.25, 0.517, 0.0369]], "relaxed_in": "r²SCAN", "before_relaxation": {"source": "a calculated one from the Alexandria database", "space_group": "P4_2/nmc", "origin_choice": 2, "cell": {"a": 8.311, "c": 6.235}, "sites": [["Ca", "8g", 0.25, 0.0184, 0.5713], ["Ge", "2a", 0.75, 0.25, 0.75], ["P", "8g", 0.25, 0.5162, 0.0356]]}}, "values": {"formation_energy_eV_per_atom": -1.12, "energy_above_hull_meV_per_atom": 26, "cohesive_energy_eV_per_atom": 3.98, "band_gap_eV": 0.42, "gap_is_direct": true, "least_direct_gap_eV": 0.42, "density_g_per_cm3": 2.78, "volume_Å3_per_atom": 23.67, "magnetic_order": "none", "dimensions_of_bonding": 3, "is_polar": false, "nearest_neighbours_Å": {"Ge–P": 2.34, "Ca–P": 2.91}, "neighbours": {"Ca": "6 P at 2.91 to 3.31 Å and 1 Ge at 2.98 Å [CaP₆ octahedron, uneven bonds, angles 74 to 98°]", "Ge": "4 P at 2.34 Å and 4 Ca at 2.98 Å [GeP₄ tetrahedron]", "P": "1 Ge at 2.34 Å and 6 Ca at 2.91 to 3.31 Å"}, "shortest_distances_of_other_pairs_Å": {"Ca–Ca": 3.84}, "lowest_mixture_of_other_formulas": [{"formula": "CaP", "space_group": "P-62m", "share_of_atoms": 0.889, "formation_energy_eV_per_atom": -1.283, "structure_is_from": "the Materials Project"}, {"formula": "Ge", "share_of_atoms": 0.111}], "energy_above_that_mixture_meV_per_atom": 21}, "notes_on_the_results": {"notes": ["With a gap as narrow as this crystal's, r²SCAN can put the wrong valley lowest, as it does in Ge.", "Through its 6 P, Ca shares a face with 1 Ge, edges with 12 Ca, and corners with 6 Ca (Ca–P–Ca 168 to 169°) and 3 Ge. Through its 4 P, Ge shares faces with 4 Ca, and corners with 12 Ca.", "The crystal lies 26 meV per atom above another structure of this formula, one built by analogy with a form of Ca₄SiP₄, in space group P-43n. That structure has a formation energy of −1.145 eV per atom and 23.6 Å³ per atom, and is listed with 72 atoms in its primitive cell. On its own mesh of k-points, that structure's gap is 1.1 eV in r²SCAN.", "The relaxed crystal is itself among the listed phases, one from Alexandria.", "No moments survive from a start with parallel spins.", "The band gap is direct, at Γ.", "In r²SCAN, a gap as narrow as this crystal's is often half the real one, or less."]}, "run_times": {"relaxation_and_ground_state": ["The learned potential PET-MAD, first guess at the structure, which DFT may not use (18 atoms): 12 s on 4 vCPUs (AMD EPYC).", "r²SCAN single point, 2 runs (18 atoms): 12 s (24 k-points, spin-polarised) and 18 s (96 k-points) on 4 vCPUs (AMD EPYC).", "r²SCAN relaxation (18 atoms, 54 k-points, 5 steps): 11 s on 16 vCPUs (AMD EPYC).", "r²SCAN single point with band energies (18 atoms, 54 k-points, bands at 60 k-points): 14 s on 16 vCPUs (AMD EPYC).", "r²SCAN single point with band energies (18 atoms, 54 k-points, bands at 3 k-points): 14 s on 4 vCPUs (AMD EPYC).", "Together these used 10 vCPU-minutes."]}}